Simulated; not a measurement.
{"title": "On GaF₃(01-12) at its fivefold site, SiCl(CH₃)₃ hands one Cl to one Ga atom, and leaves with one of the surface's halogen atoms", "sort": "barrier of a ligand exchange", "process": "A model of a step in thermal atomic layer etching. Materials and reagents are varied systematically, so this pair needn't be a known or workable etch.", "equation": "F* + SiCl(CH₃)₃ → Cl* + SiF(CH₃)₃", "notation": "A star marks what is bound to the surface. Each gas is the one written molecule, though some would condense or form dimers, as those of Al and Ga do strongly.", "surface": "GaF₃(01-12) at its fivefold site. The reacting atom is one of the top Ga atoms, chosen for its low coordination. It starts with 5 F as neighbours, of which no F is terminal. Only paths that hand the ligand to that atom were searched.", "series": [{"series": "On fluorides and fluorinated surfaces, SiCl(CH₃)₃ hands one Cl to a metal atom, and leaves with one of the surface's halogen atoms", "what_changes": "the surface", "here": "GaF₃(01-12) at its fivefold site"}, {"series": "On surfaces of GaF₃, SiCl(CH₃)₃ hands one Cl to a metal atom, and leaves with one of the surface's halogen atoms", "what_changes": "the face or the site", "here": "GaF₃(01-12) at its fivefold site"}, {"series": "On the fivefold site of the (01-12) face of a trifluoride of corner-sharing octahedra, SiCl(CH₃)₃ hands one Cl to a metal atom, and leaves with one of the surface's halogen atoms", "what_changes": "the compound", "here": "GaF₃"}, {"series": "On GaF₃(01-12) at its fivefold site, a reagent hands one Cl to one Ga atom, and leaves with one of the surface's halogen atoms", "what_changes": "the reagent", "here": "SiCl(CH₃)₃"}, {"series": "On GaF₃(01-12) at its fivefold site, a compound of Si hands one Cl to one Ga atom, and leaves with one of the surface's halogen atoms", "what_changes": "the ligands that stay", "here": "SiCl(CH₃)₃"}, {"series": "On GaF₃(01-12) at its fivefold site, Si(CH₃)₃L hands one L to one Ga atom, and leaves with one of the surface's halogen atoms", "what_changes": "the ligand L", "here": "Cl"}], "method": {"slab": "The slab was cut from the crystal, at r²SCAN+rVV10's lattice, as a stoichiometric and nonpolar one whose ending the learned potential PET-MAD chose. Both its sides were relaxed in r²SCAN+rVV10 before its lowest atoms were held. For this record DFT relaxed all but the 56 held atoms of the slab's 192 (Ga₄₈F₁₄₄), in a periodic cell of 14.21 by 14.21 Å at 86° (2.01 nm²) that is 27.5 Å high.", "dft": "Plane-wave PAW DFT, with a cutoff of 570 eV (around which the plane waves fade out), the Γ point alone, Gaussian smearing of 0.02 eV and a dipole correction. Each gas is one molecule in a box, at the same cutoff. Structures were converged on r²SCAN+rVV10's own forces, to 0.03 eV/Å unless a doubt says otherwise, by our optimiser, in which a learned potential only chooses the next point. Each energy is then a single point with a search for lower electronic states, magnetic ones included. The values in HSE06-D3(BJ), rev-vdW-DF2, RPBE and ωB97M-V are such single points on r²SCAN+rVV10's structures, and not those methods' own minima or saddles. RPBE has no dispersion term, so can put a state that dispersion binds, as it does a large adsorbed molecule, far too high.", "search": "Paths were searched with the potential PET-MAD (PET-MAD-S 1.6, learned from r²SCAN without spin), with D3(BJ) added. From 16 choices of reacting atoms it relaxed 209 poses with the bonds half made, tried to climb from 40 of them to saddles, and drove the bonds from 20 other starts, and found 26 paths, repeats included. The choices were of these sorts: Si goes to a terminal F that isn't bonded to that Ga atom; Si goes to a bridging F of the same Ga atom; Si goes to a bridging F that isn't bonded to that Ga atom. 3 of the lowest paths were then tried in DFT. The record gives one that runs downhill from the gas if there is one, and otherwise the lowest, preferring those without side reactions. Each saddle has a negative curvature in DFT, and was followed down on both sides. A lower path, or another reaction altogether, may exist. Any barrier between the gas and the path's start wasn't searched for in DFT. Where a path's products lie above its saddle, it was ranked mostly by their energy in the potential. The potential also searched for deeper bound states, from about 30 starts in which the ligand had already passed.", "zero_point_terms": "They are harmonic, from the vibrations of 13 atoms at and around the reacting bonds, with all the others held. None is given for a value whose free molecule isn't wholly among those atoms.", "warnings": "The optimiser's points go through the program's interface for dynamics, which can warn of a trajectory's energy whenever the search jumps to an unrelated structure. A real change of electronic state at a given structure shows against its single point, and is then listed as a doubt."}, "known_errors": ["This sort missed our check against the temperatures at which chlorosilanes begin to exchange Cl for F on fluoride powders, which tests only an order. Over 14 cases, the path's highest point over the free reagent in r²SCAN+rVV10 put 16 of 22 like pairs (73%) in the measured order, where the mark was 75% and chance gives 50%. No other reagent or sort of surface was tested. Si(CH₃)₄, which doesn't react, lay above SiCl₄ on 5 of the 5 fluorides that have both values, where the mark was 5 of 6. No single step's measured barrier was found.", "A search with twice the effort and another seed led DFT to a highest saddle or a product over 0.1 eV lower in 8 of 28 repeated cases (by up to 1.19 eV), and to another sort of outcome in 3. On bare oxides alone, it found a lower one in 4 of 7. A finer k-mesh changed 14 cases' energies by 0.003 eV on average (0.4% of their mean size), and by at most 0.01.", "Molecules and crystals passed our check of the changes between like cases, against measured or tabulated enthalpies, which include the vibrations that these energies lack. r²SCAN+rVV10's mean errors, with their shares of the enthalpies' mean size, were 0.17 eV (5%) for 19 sublimations of halides, 0.10 eV (9%) for 13 gaseous dimers and adducts, 0.31 eV (33%) for 9 gas reactions that each exchange two to four F for Cl (half of it from InF₃ alone) and 0.33 eV (35%) for 4 reactions that form gaseous acetylacetonates. In the first two groups its values mostly lie above the enthalpies. On r²SCAN+rVV10's structures the four shares were 4, 8, 50 and 52% in HSE06-D3(BJ); 11, 10, 39 and 46% in rev-vdW-DF2; 43, 42, 41 and 53% in RPBE; 4, 5, 35 and 24% in ωB97M-V.", "Energies are electronic ones, extrapolated to no smearing, with no zero-point, thermal or entropy terms and no spin–orbit coupling. They hold for this slab and coverage, and the slab's size wasn't varied for this case."], "doubts": ["Some of these results are doubtful; see the notes after them."], "reacting_bonds": {"site_and_mechanism": "Si goes to a terminal F that isn't bonded to that Ga atom", "bonds_to_form": ["Cl194–Ga44", "Si193–F183"], "bonds_to_break": ["Si193–Cl194"]}, "outcome": "One saddle was found on the path. This path's largest rise is from the path's end to the products apart. Off this path, a larger rise is the leaving molecule's desorption (with any later settling of the surface), after the exchange, from the most strongly bound state that a separate search found.", "values": [{"quantity": "barrier", "definition": "The energy of the saddle less that of the adsorbed complex. The path itself starts 0.12 eV above the latter, and no barrier between those two was calculated.", "eV": {"r²SCAN+rVV10": 0.6, "HSE06-D3(BJ)": 0.62, "rev-vdW-DF2": 0.58, "RPBE": 0.66, "ωB97M-V": 0.56}, "agreement": "The slab's 4 methods with dispersion span 0.06 eV, or 10% of r²SCAN+rVV10's value.", "zero_point_term_to_add_eV": {"r²SCAN+rVV10": -0.02}}, {"quantity": "saddle's energy from the gas", "definition": "The energy of the saddle less that of the reactants apart. It's negative where the saddle lies below the gas's level.", "eV": {"r²SCAN+rVV10": -0.66, "HSE06-D3(BJ)": -0.52, "rev-vdW-DF2": -0.47, "RPBE": 0.66, "ωB97M-V": -0.66}, "agreement": "The slab's 4 methods with dispersion agree on the sign, and span 0.19 eV, or 29% of r²SCAN+rVV10's value. RPBE, without dispersion, has the opposite sign to r²SCAN+rVV10."}, {"quantity": "reverse barrier", "definition": "The energy of the saddle less that of the path's end.", "eV": {"r²SCAN+rVV10": 0.9, "HSE06-D3(BJ)": 0.86, "rev-vdW-DF2": 0.78, "RPBE": 0.69, "ωB97M-V": 0.89}, "agreement": "The slab's 4 methods with dispersion span 0.12 eV, or 13% of r²SCAN+rVV10's value.", "zero_point_term_to_add_eV": {"r²SCAN+rVV10": -0.02}}, {"quantity": "largest rise", "definition": "Each method's own largest rise from one state to a later one, between the reactants and the products, among the path's states that it calculated. In r²SCAN+rVV10 it's from the path's end to the products apart.", "eV": {"r²SCAN+rVV10": 0.95, "HSE06-D3(BJ)": 0.77, "rev-vdW-DF2": 0.65, "RPBE": 0.66, "ωB97M-V": 0.91}, "agreement": "The slab's 4 methods with dispersion span 0.30 eV, or 32% of r²SCAN+rVV10's value."}, {"quantity": "adsorption energy", "definition": "The energy of the adsorbed complex less that of the reactants apart. It's negative where the gas binds, before it reacts. Only places near the reacting sites were searched.", "eV": {"r²SCAN+rVV10": -1.27, "HSE06-D3(BJ)": -1.13, "rev-vdW-DF2": -1.05, "RPBE": 0.0, "ωB97M-V": -1.22}, "agreement": "The slab's 4 methods with dispersion agree on the sign, and span 0.22 eV, or 17% of r²SCAN+rVV10's value."}, {"quantity": "reaction energy", "definition": "The energy of the products apart less that of the reactants apart. It's negative where the step releases energy. The surface after was relaxed from this path's end, and may not be in its lowest form.", "eV": {"r²SCAN+rVV10": -0.61, "HSE06-D3(BJ)": -0.61, "rev-vdW-DF2": -0.6, "RPBE": -0.47, "ωB97M-V": -0.64}, "agreement": "The slab's 4 methods with dispersion agree on the sign, and span 0.04 eV, or 7% of r²SCAN+rVV10's value. RPBE, without dispersion, has the same sign as r²SCAN+rVV10."}, {"quantity": "reaction energy before anything leaves", "definition": "The energy of the path's end less that of the reactants apart.", "eV": {"r²SCAN+rVV10": -1.56, "HSE06-D3(BJ)": -1.38, "rev-vdW-DF2": -1.25, "RPBE": -0.03, "ωB97M-V": -1.55}, "agreement": "The slab's 4 methods with dispersion agree on the sign, and span 0.31 eV, or 20% of r²SCAN+rVV10's value."}, {"quantity": "desorption energy of what leaves", "definition": "The energy of the products apart less that of the path's end. It includes the surface's relaxation afterwards, and no barrier to it was searched for.", "eV": {"r²SCAN+rVV10": 0.95, "HSE06-D3(BJ)": 0.77, "rev-vdW-DF2": 0.65, "RPBE": -0.44, "ωB97M-V": 0.91}, "agreement": "The slab's 4 methods with dispersion agree on the sign, and span 0.30 eV, or 32% of r²SCAN+rVV10's value. RPBE, without dispersion, has the opposite sign to r²SCAN+rVV10."}, {"quantity": "energy of the deepest bound state that a separate search found", "definition": "From the reactants apart. The potential proposed it, and DFT relaxed it. The way into it wasn't calculated. In it the exchange is done, and the molecule that is to leave is still adsorbed. It has the bonds Ga29–F183 1.93, Ga45–Cl194 2.14, F183–Si193 1.72, Si193–C195 1.84, Si193–C199 1.84 and Si193–C203 1.84 Å.", "eV": {"r²SCAN+rVV10": -2.2, "HSE06-D3(BJ)": -2.07, "rev-vdW-DF2": -1.91, "RPBE": -0.86, "ωB97M-V": -2.2}, "agreement": "The slab's 4 methods with dispersion agree on the sign, and span 0.29 eV, or 13% of r²SCAN+rVV10's value. RPBE, without dispersion, has the same sign as r²SCAN+rVV10."}, {"quantity": "rise from that state", "definition": "The energy of the leaving gas and the surface after the step, less that state's. It is the leaving molecule's desorption (with any later settling of the surface), after the exchange, from the most strongly bound state that a separate search found. It matters only if the molecule reaches that state. The other values count from the path's own states.", "eV": {"r²SCAN+rVV10": 1.59, "HSE06-D3(BJ)": 1.45, "rev-vdW-DF2": 1.31, "RPBE": 0.4, "ωB97M-V": 1.56}, "agreement": "The slab's 4 methods with dispersion span 0.28 eV, or 18% of r²SCAN+rVV10's value."}], "notes": ["Once the gas had left, the ligand moved to another atom, from Ga44 to Ga45.", "No rate is given, since the barrier or the vibrations that were calculated don't support one."], "states": {"about": "All of these are r²SCAN+rVV10's, unless a key names another method. An atom's number is its place in the cell, and a bonded neighbour is any atom within about 1.3 times the sum of the covalent radii, which at a saddle can be a mere contact. Energies count from the surface before the step, with any arriving gas far away. An imaginary wavenumber is from DFT's curvature along a direction that the optimiser's model gave, so its size is a lower limit. A slab's gap and edges are those of the whole thin slab at its k-points, surface states and underside included, so they aren't the material's own. Where a molecule has no bound empty level, its LUMO is a state of its box. The dipole is the whole cell's, and is positive where its positive end is on top.", "in_order": [{"state": "the surface before the step", "is": "a minimum", "bonded_neighbours_Å": {"Ga44": "F173 1.83, F96 1.84, F172 1.84, F171 1.85, F175 1.85", "F183": "Ga45 1.74"}, "bader_charges_e": {"Ga44": 2.23, "F183": -0.72}, "gap_eV": {"r²SCAN+rVV10": 4.49, "HSE06-D3(BJ)": 6.03}, "band_edges_from_the_vacuum_eV": {"r²SCAN+rVV10": {"highest_filled": -10.25, "lowest_empty": -5.76}, "HSE06-D3(BJ)": {"highest_filled": -11.43, "lowest_empty": -5.4}}, "dipole_e_Å": 0.0}, {"state": "the arriving gas", "is": "a molecule of SiC₃H₉Cl", "lengths_Å": {"Si193–Cl194": 2.08}, "bonded_neighbours_Å": {"Si193": "C199 1.86, C195 1.86, C203 1.86, Cl194 2.08", "Cl194": "Si193 2.08"}, "bader_charges_e": {"Si193": 2.96, "Cl194": -0.81}, "homo_lumo_gap_eV": {"r²SCAN+rVV10": 7.08, "HSE06-D3(BJ)": 7.34}}, {"state": "the adsorbed complex", "is": "a minimum off the path, the lowest that was found with the gas whole, which may lie at another site", "energy_eV": -1.27, "lengths_Å": {"Si193–Cl194": 2.2, "Cl194–Ga44": 2.36, "H205–F177": 2.32}, "bonded_neighbours_Å": {"Ga44": "F172 1.88, F96 1.88, F171 1.89, F175 1.89, F173 1.91, Cl194 2.36", "F177": "Ga15 1.75", "Si193": "C195 1.84, C203 1.84, C199 1.85, Cl194 2.20", "Cl194": "Si193 2.20, Ga44 2.36", "H205": "C203 1.09"}, "bader_charges_e": {"Ga44": 2.17, "F177": -0.74, "Si193": 2.92, "Cl194": -0.68, "H205": 0.04, "sum over the atoms from the gas": 0.2}, "gap_eV": {"r²SCAN+rVV10": 3.45, "HSE06-D3(BJ)": 4.46}, "dipole_e_Å": 1.1}, {"state": "the path's start", "is": "a minimum", "energy_eV": -1.14, "lengths_Å": {"Cl194–Ga44": 2.36, "Si193–F183": 3.38, "Si193–Cl194": 2.2}}, {"state": "the saddle", "is": "a saddle", "energy_eV": -0.66, "lengths_Å": {"Cl194–Ga44": 2.25, "Si193–F183": 2.13, "Si193–Cl194": 2.55}, "angles_deg": {"Si193–Cl194–Ga44": 117, "Cl194–Si193–F183": 72}, "imaginary_wavenumber_per_cm": 117, "bonded_neighbours_Å": {"Ga44": "F172 1.89, F171 1.90, F96 1.90, F175 1.93, F173 1.94, Cl194 2.25", "F183": "Ga45 1.81, Si193 2.13", "Si193": "C203 1.85, C195 1.86, C199 1.86, F183 2.13, Cl194 2.55", "Cl194": "Ga44 2.25, Si193 2.55"}, "bader_charges_e": {"Ga44": 2.15, "F183": -0.79, "Si193": 2.88, "Cl194": -0.6}, "gap_eV": {"r²SCAN+rVV10": 3.07, "HSE06-D3(BJ)": 4.07}, "dipole_e_Å": 1.04}, {"state": "the path's end", "is": "a minimum", "energy_eV": -1.56, "lengths_Å": {"Cl194–Ga44": 2.16, "Si193–F183": 1.71, "Si193–Cl194": 4.08}, "bonded_neighbours_Å": {"Ga44": "F172 1.90, F96 1.91, F171 1.92, F173 1.98, F175 1.99, Cl194 2.16", "F183": "Si193 1.71, Ga45 1.93", "Si193": "F183 1.71, C195 1.84, C203 1.84, C199 1.85", "Cl194": "Ga44 2.16"}, "bader_charges_e": {"Ga44": 2.11, "F183": -0.85, "Si193": 3.02, "Cl194": -0.59}, "gap_eV": {"r²SCAN+rVV10": 2.86, "HSE06-D3(BJ)": 3.92}, "dipole_e_Å": 1.12}, {"state": "the surface after the step", "is": "a minimum", "lengths_Å": {"Cl194–Ga44": 3.88}, "bonded_neighbours_Å": {"Ga44": "F173 1.83, F96 1.84, F172 1.84, F171 1.84, F175 1.85", "Cl194": "Ga45 2.13"}, "bader_charges_e": {"Ga44": 2.22, "Cl194": -0.56}, "gap_eV": {"r²SCAN+rVV10": 3.32, "HSE06-D3(BJ)": 4.37}, "band_edges_from_the_vacuum_eV": {"r²SCAN+rVV10": {"highest_filled": -9.01, "lowest_empty": -5.69}, "HSE06-D3(BJ)": {"highest_filled": -9.7, "lowest_empty": -5.33}}, "dipole_e_Å": 0.09, "other_bonds_since_the_reactants": "Ga45–Cl194 formed"}, {"state": "the leaving gas", "is": "a molecule of SiC₃H₉F", "lengths_Å": {"Si193–F183": 1.61}, "bonded_neighbours_Å": {"F183": "Si193 1.61", "Si193": "F183 1.61, C203 1.86, C199 1.86, C195 1.86"}, "bader_charges_e": {"F183": -0.88, "Si193": 3.06}, "homo_lumo_gap_eV": {"r²SCAN+rVV10": 7.3, "HSE06-D3(BJ)": 7.62}}]}, "structures": {"about": "Positions in Å of the reacting groups and the atoms that hold them, with the vacuum along +z. The minima and saddles are r²SCAN+rVV10's. The slab is periodic in its plane, so two bonded atoms may be printed a cell apart.", "the path's start": "Ga44 1.22 7.71 14.92; Ga45 0.98 4.19 15.08; F96 -0.56 7.32 15.38; F171 3.01 8.10 14.46; F172 0.92 9.51 15.36; F173 0.69 8.08 13.13; F175 1.52 5.91 14.45; F183 0.59 4.61 16.73; Si193 0.72 7.16 18.94; Cl194 1.96 7.30 17.13; C195 0.80 8.89 19.58; H196 0.35 9.59 18.88; H197 0.25 8.96 20.53; H198 1.83 9.20 19.76; C199 -0.99 6.58 18.55; H200 -1.58 7.34 18.04; H201 -0.96 5.67 17.96; H202 -1.47 6.36 19.51; C203 1.73 5.92 19.87; H204 1.75 4.97 19.32; H205 2.75 6.26 20.02; H206 1.28 5.74 20.85", "the saddle": "Ga44 1.25 7.69 14.97; Ga45 1.01 4.19 15.01; F96 -0.56 7.26 15.32; F171 3.02 8.10 14.43; F172 0.93 9.52 15.35; F173 0.71 8.06 13.14; F175 1.52 5.88 14.38; F183 0.70 4.68 16.72; Si193 0.14 5.83 18.43; Cl194 1.82 7.20 17.10; C195 -0.36 7.47 19.14; H196 -0.93 8.05 18.41; H197 -1.02 7.27 19.99; H198 0.49 8.07 19.48; C199 -1.47 4.93 18.18; H200 -2.13 5.52 17.54; H201 -1.37 3.92 17.80; H202 -1.96 4.89 19.15; C203 1.41 4.94 19.44; H204 1.68 3.98 19.02; H205 2.32 5.54 19.56; H206 0.99 4.78 20.43", "the path's end": "Ga44 1.27 7.73 15.06; Ga45 1.03 4.15 14.95; F96 -0.58 7.27 15.31; F171 3.03 8.11 14.41; F172 0.88 9.57 15.32; F173 0.74 8.03 13.18; F175 1.51 5.85 14.46; F183 0.73 4.47 16.84; Si193 -0.09 3.89 18.23; Cl194 1.82 7.32 17.11; C195 0.36 5.12 19.52; H196 0.03 6.12 19.24; H197 -0.11 4.85 20.47; H198 1.44 5.15 19.68; C199 -1.85 3.97 17.69; H200 -2.12 4.98 17.37; H201 -2.04 3.22 16.91; H202 -2.54 3.70 18.49; C203 0.57 2.19 18.50; H204 0.01 1.45 17.92; H205 1.63 2.12 18.24; H206 0.47 1.92 19.55", "the deeper bound state": "Ga29 -2.07 11.27 14.83; Ga44 1.16 7.79 14.67; Ga45 0.96 4.23 15.14; F96 -0.48 7.34 15.36; F171 2.97 8.11 14.45; F172 1.01 9.46 15.44; F173 0.59 8.19 12.98; F175 1.55 5.98 14.48; F183 -1.50 10.89 16.63; Si193 -1.64 11.02 18.34; Cl194 0.56 4.85 17.15; C195 -3.41 10.67 18.69; H196 -3.68 9.65 18.39; H197 -3.59 10.77 19.76; H198 -4.08 11.37 18.18; C199 -0.45 9.74 18.90; H200 -0.74 8.76 18.52; H201 0.56 9.97 18.55; H202 -0.43 9.68 19.99; C203 -1.15 12.76 18.70; H204 -1.22 12.94 19.78; H205 -0.12 12.95 18.39; H206 -1.80 13.49 18.21"}, "notes_on_the_results": {"doubts": ["The highest saddle lies 0.8 eV above the top of the potential's best path. Either the potential is that far off here, or DFT has lost a lower route."]}, "run_times": ["search for a molecule's low forms with the learned potential OrbMol-v2, 2 runs (14 atoms): 22 to 32 s each on 8 vCPUs (AMD EPYC).", "search for the step's paths with the learned potential PET-MAD and D3(BJ) (206 atoms): 7,175 s on 16 vCPUs (AMD EPYC).", "r²SCAN+rVV10 relaxation, with the learned potential PET-MAD choosing the steps, 12 runs (192 to 206 atoms): 59 to 860 s each on 16 vCPUs (AMD EPYC, AMD EPYC 9755, Intel Xeon).", "r²SCAN+rVV10 single point, with a search for lower electronic states, 15 runs (192 to 206 atoms): 102 to 492 s each on 16 vCPUs (AMD EPYC, Intel Xeon, Intel Xeon 6975P-C, Intel Xeon Platinum 8488C).", "r²SCAN+rVV10 relaxation of a molecule in the DFT code, with the learned potential PET-MAD choosing the steps, 3 runs (14 atoms): 24 to 209 s each on 8 vCPUs (AMD EPYC, Intel Xeon).", "r²SCAN+rVV10 single point of a molecule in the DFT code, with a search for lower electronic states, 5 runs (14 atoms): 28 to 63 s each on 8 vCPUs (AMD EPYC, Intel Xeon).", "r²SCAN+rVV10 search for saddles and their ends in the DFT code, with the learned potential PET-MAD choosing the steps (206 atoms): 4,426 s on 16 vCPUs (Intel Xeon).", "rev-vdW-DF2 single point of a molecule in the DFT code, with a search for lower electronic states, 4 runs (14 atoms): 30 to 47 s each on 8 vCPUs (AMD EPYC, Intel Xeon).", "RPBE single point of a molecule in the DFT code, with a search for lower electronic states, 4 runs (14 atoms): 9 to 34 s each on 8 vCPUs (AMD EPYC, Intel Xeon).", "HSE06-D3(BJ) single point of a molecule in the DFT code, with a search for lower electronic states, 4 runs (14 atoms): 38 to 60 s each on 8 vCPUs (AMD EPYC, Intel Xeon).", "ωB97M-V single point of a molecule in the DFT code, with a search for lower electronic states, 2 runs (14 atoms): 158 to 176 s each on 8 vCPUs (AMD EPYC, Intel Xeon).", "rev-vdW-DF2 single point, with a search for lower electronic states, 4 runs (192 to 206 atoms): 66 to 178 s each on 16 vCPUs (AMD EPYC).", "RPBE single point, with a search for lower electronic states, 4 runs (192 to 206 atoms): 50 to 83 s each on 16 vCPUs (AMD EPYC).", "HSE06-D3(BJ) single point, with a search for lower electronic states, 3 runs (192 atoms): 19 to 21 s each on one H200.", "ωB97M-V single point, with a search for lower electronic states, 3 runs (192 atoms): 53 to 58 s each on one H200.", "rev-vdW-DF2 single points on 4 structures in the DFT code, with a search for lower electronic states (206 atoms): 527 s on 16 vCPUs (Intel Xeon).", "RPBE single points on 4 structures in the DFT code, with a search for lower electronic states (206 atoms): 873 s on 16 vCPUs (Intel Xeon).", "HSE06-D3(BJ) single points on 4 structures in the DFT code, with a search for lower electronic states (206 atoms): 116 s on one H100.", "ωB97M-V single points on 4 structures in the DFT code, with a search for lower electronic states (206 atoms): 257 s on one H100.", "r²SCAN+rVV10 force constants by finite differences in the DFT code, 5 runs (192 to 206 atoms): 720 to 2,669 s each on 16 vCPUs (AMD EPYC, Intel Xeon).", "r²SCAN+rVV10 force constants by finite differences in the DFT code, 2 runs (14 atoms): 211 to 266 s each on 8 vCPUs (AMD EPYC, Intel Xeon).", "search for bound states with the learned potential PET-MAD and D3(BJ) (206 atoms): 843 s on 16 vCPUs (AMD EPYC).", "HSE06-D3(BJ) single point, with a search for lower electronic states (206 atoms): 28 s on one H100.", "ωB97M-V single point, with a search for lower electronic states (206 atoms): 70 s on one H100.", "search for low forms with the learned potential PET-MAD and D3(BJ) (192 atoms): 2,413 s on 16 vCPUs (AMD EPYC).", "r²SCAN+rVV10 relaxation of a molecule in the DFT code, with the learned potential OrbMol-v2 choosing the steps, 2 runs (14 atoms): 19 to 33 s each on 16 vCPUs (AMD EPYC).", "a run of the DFT code that needed more memory, 2 runs (14 atoms): 55 to 87 s each on 8 vCPUs (AMD EPYC).", "ωB97M-V single point of a molecule in the DFT code, with a search for lower electronic states, 2 runs (14 atoms): 18 to 19 s each on one H200."]}